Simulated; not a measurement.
{"formula": "C12H20MnN6O8S2", "space_group": "C2/m", "property": "electric field gradients and quadrupole couplings", "method": {"name": "r²SCAN+rVV10", "program": "dft", "known_error": "In our tests on 74 crystals, none a known magnet or with a U, 83 quadrupole couplings lay typically 10% from the measured ones, but small ones can be far off, and in four salts with nearly degenerate d orbitals Fe's Mössbauer splittings were mostly 1.6 to 3 times too large."}, "notes": ["The gradients are for atoms at rest. Vzz is the tensor's principal value of largest size. A coupling is the size of eQVzz/h, for the isotope's tabulated quadrupole moment Q (Stone, IAEA, INDC(NDS)-0833, 2021). A site's number counts its element's sites in the structure's order.", "The gradients are those of the magnetic state, whose order, uneven filling of the orbitals or slight distortion can give a site a gradient or an asymmetry that the structure's symmetry forbids. Where it makes a site's atoms differ, the largest is given. An NQR line leaves out the hyperfine field of that order, which would split it.", "Our tests had no ²H, and no ¹⁴N in a molecule. Where water or a CH₃, NH₃ or NH₄ group turns, a measured coupling is an average, and can be far smaller.", "The remaining notes are on the crystal's structure and ground state.", "Without a U, the gap in r²SCAN+rVV10 of a compound with moments on an open d shell can be several times too narrow.", "r²SCAN+rVV10 can choose the wrong magnetic order, or give one to a crystal that really has none."], "caution": "The crystal's structure or ground state is in some doubt; see the notes after the results.", "values": {"sites": {"Mn": {"Vzz_1e21_V_per_m2": -2.95, "asymmetry": 0.04, "Vzz_axis": "towards a neighbouring N", "isotope": "55Mn", "quadrupole_coupling_size_MHz": 23.5, "highest_NQR_line_MHz": 7.05}, "C1": {"Vzz_1e21_V_per_m2": 1.49, "asymmetry": 0.5}, "C2": {"Vzz_1e21_V_per_m2": -2.86, "asymmetry": 0.34}, "C3": {"Vzz_1e21_V_per_m2": -3.36, "asymmetry": 0.02}, "C4": {"Vzz_1e21_V_per_m2": -2.86, "asymmetry": 0.21}, "C5": {"Vzz_1e21_V_per_m2": -2.59, "asymmetry": 0.0}, "C6": {"Vzz_1e21_V_per_m2": -3.02, "asymmetry": 0.15}, "O1": {"Vzz_1e21_V_per_m2": 25.0, "asymmetry": 0.56, "isotope": "17O", "quadrupole_coupling_size_MHz": 15.5, "highest_NQR_line_MHz": 4.41}, "O2": {"Vzz_1e21_V_per_m2": 26.0, "asymmetry": 0.44, "isotope": "17O", "quadrupole_coupling_size_MHz": 16.1, "highest_NQR_line_MHz": 4.66}, "O3": {"Vzz_1e21_V_per_m2": -13.3, "asymmetry": 0.77, "isotope": "17O", "quadrupole_coupling_size_MHz": 8.2, "highest_NQR_line_MHz": 2.26}, "N1": {"Vzz_1e21_V_per_m2": -3.13, "asymmetry": 0.12, "isotope": "14N", "quadrupole_coupling_size_MHz": 1.55, "highest_NQR_line_MHz": 1.21}, "N2": {"Vzz_1e21_V_per_m2": 3.94, "asymmetry": 0.39, "isotope": "14N", "quadrupole_coupling_size_MHz": 1.95, "highest_NQR_line_MHz": 1.65}, "N3": {"Vzz_1e21_V_per_m2": 3.89, "asymmetry": 0.21, "isotope": "14N", "quadrupole_coupling_size_MHz": 1.92, "highest_NQR_line_MHz": 1.54}, "H1": {"Vzz_1e21_V_per_m2": 2.7, "asymmetry": 0.05, "isotope": "2H", "quadrupole_coupling_size_MHz": 0.187, "highest_NQR_line_MHz": 0.142}, "H2": {"Vzz_1e21_V_per_m2": 2.77, "asymmetry": 0.08, "isotope": "2H", "quadrupole_coupling_size_MHz": 0.191, "highest_NQR_line_MHz": 0.147}, "H3": {"Vzz_1e21_V_per_m2": 2.68, "asymmetry": 0.09, "isotope": "2H", "quadrupole_coupling_size_MHz": 0.185, "highest_NQR_line_MHz": 0.143}, "H4": {"Vzz_1e21_V_per_m2": 2.72, "asymmetry": 0.12, "isotope": "2H", "quadrupole_coupling_size_MHz": 0.188, "highest_NQR_line_MHz": 0.147}, "H5": {"Vzz_1e21_V_per_m2": 3.32, "asymmetry": 0.13, "isotope": "2H", "quadrupole_coupling_size_MHz": 0.229, "highest_NQR_line_MHz": 0.179}, "H6": {"Vzz_1e21_V_per_m2": 3.55, "asymmetry": 0.12, "isotope": "2H", "quadrupole_coupling_size_MHz": 0.245, "highest_NQR_line_MHz": 0.191}, "H7": {"Vzz_1e21_V_per_m2": 2.77, "asymmetry": 0.04, "isotope": "2H", "quadrupole_coupling_size_MHz": 0.192, "highest_NQR_line_MHz": 0.146}, "S": {"Vzz_1e21_V_per_m2": 20.9, "asymmetry": 0.07, "isotope": "33S", "quadrupole_coupling_size_MHz": 35.1, "highest_NQR_line_MHz": 17.6}}}, "structure": {"cell": {"a": 16.832, "b": 6.565, "c": 10.025, "beta": 113.36}, "sites": [["Mn", "2a", 0, 0, 0], ["C", "4i", 0.1021, 0, 0.4626], ["C", "4i", 0.1841, 0, 0.5924], ["C", "4i", 0.2105, 0, 0.188], ["C", "4i", 0.2519, 0, 0.8477], ["C", "4i", 0.2648, 0, 0.5882], ["C", "4i", 0.3317, 0, 0.842], ["O", "4i", 0.1037, 0, 0.7309], ["O", "4i", 0.4129, 0, 0.702], ["O", "8j", 0.0333, 0.2398, 0.8776], ["N", "4i", 0.1343, 0, 0.1448], ["N", "4i", 0.1788, 0, 0.7249], ["N", "4i", 0.3379, 0, 0.7115], ["H", "4i", 0.1142, 0, 0.3637], ["H", "4i", 0.244, 0, 0.9495], ["H", "4i", 0.275, 0, 0.4879], ["H", "4i", 0.3909, 0, 0.9388], ["H", "8j", 0.0129, 0.3249, 0.1911], ["H", "8j", 0.0664, 0.185, 0.8247], ["H", "8j", 0.0637, 0.1335, 0.4642], ["S", "4i", 0.3152, 0, 0.2479]], "relaxed_in": "r²SCAN+rVV10", "starting_structure": "a measured one from the Crystallography Open Database"}, "ground_state": {"method": "r²SCAN+rVV10", "program": "dft", "energy_above_hull_meV_per_atom": 324, "magnetic_order": "ferromagnetic", "kind_of_order_is_decided_in_this_method": false}, "notes_on_the_results": {"notes": ["By Löwdin's projections, Mn's d orbitals hold 5.21 electrons, and dxy + dx²−y² − (dxz + dyz)/2 − dz² is −0.01, with z along the axis of Vzz. These counts move charge from anions to cations, so they compare only between sites with like neighbours, and to about 0.03 electron. A positive imbalance makes Vzz more positive, but uneven p orbitals, which aren't counted, often outweigh it.", "The remaining notes are on the crystal's structure and ground state.", "Its volume ends 7% smaller than in the measured structure from which it began. The calculation leaves out thermal and zero-point expansion.", "The magnetic order is undecided, since the lowest states are too close to rank with confidence."]}, "run_times": {"this_property": ["r²SCAN+rVV10 single point with electric field gradients (49 atoms, 72 k-points, spin-polarised): 45 s on 16 vCPUs (AMD EPYC).", "r²SCAN+rVV10 single point (49 atoms, 72 k-points, spin-polarised): 74 s on 16 vCPUs (AMD EPYC).", "Together these used 32 vCPU-minutes."]}}